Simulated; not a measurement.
{"formula": "ThC2", "space_group": "C2/c", "property": "relaxed structure and ground state", "method": {"name": "AM05", "program": "VASP 6.6.1", "in_general": "The crystal is relaxed with density functional theory in VASP, a plane-wave PAW code, using AM05, a GGA functional, with spin. DFT starts from a learned potential's guess (PET-MAD or PET-OMat) where that lies near the starting structure, and from the starting structure too where the guess goes far. A few collinear magnetic orders are tried wherever a moment survives, and the relaxation keeps the starting symmetry unless such an order lowers it. All this is at 0 K, for perfectly ordered crystals, without zero-point energy, spin–orbit coupling, a Hubbard U or long-range dispersion forces. VASP gives the energies, forces and stresses, and our own optimiser moves the atoms and the cell, with the stress corrected for the finite cutoff."}, "notes": ["Thorium has no stable isotope, so this crystal is radioactive."], "values": {"volume_Å3_per_atom": 15.09, "density_g_per_cm3": 9.39, "band_gap_eV": 0.0, "magnetic_order": "none"}, "structure": {"cell": {"a": 6.662, "b": 4.218, "c": 6.634, "beta": 103.7}, "sites": [["Th", "4e", 0, 0.2015, 0.25], ["C", "8f", 0.1984, 0.3704, 0.9475]], "relaxed_in": "AM05", "starting_structure": "a calculated one from the Materials Project", "before_relaxation": {"space_group": "C2/c", "cell": {"a": 6.728, "b": 4.269, "c": 6.728, "beta": 103.74}, "sites": [["Th", "4e", 0, 0.2111, 0.25], ["C", "8f", 0.1994, 0.3677, 0.9469]]}}, "notes_on_the_results": {"notes": ["Relaxed ThC₂: space group C2/c, 6 atoms in the primitive cell, 15.09 Å³ per atom, 9.39 g/cm³", "Neighbours: Th has 10 C at 2.43 to 2.91 Å and 6 Th (2 at 3.73 and 4 at 3.94 Å). C has 1 C at 1.33 Å and 5 Th at 2.43 to 2.91 Å.", "Elemental C couldn't be calculated in AM05, so there is no formation energy.", "Magnetism: no moments. No lower state came from starting with parallel spins.", "Band gap (AM05): none, so it is a metal. The density of states at the Fermi level, averaged over about 0.1 eV, is 0.37 per eV per atom."]}, "run_times": {"this_calculation": ["VASP, AM05 single point, 4 runs (6 atoms): from 22 s (256 k-points, light settings) to 39 s (256 k-points, spin-polarised, light settings) on 16 vCPUs, summing to 2.0 min.", "The learned potential PET-OMat, finite-difference Hessian to precondition DFT's relaxation, 2 runs (6 atoms): 9 to 13 s each on 4 vCPUs (Intel Xeon).", "VASP, AM05 relaxation, 2 runs (6 atoms): 97 s (500 k-points, 3 steps) and 2.1 min (240 k-points, 5 steps) on 16 vCPUs.", "VASP, AM05 single point with band energies (6 atoms, 500 k-points, bands at 356 k-points): 64 s on 16 vCPUs (Intel Xeon).", "Together these used 1.8 vCPU-hours."]}}